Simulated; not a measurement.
{"formula": "Cs5Ti2S6", "space_group": "C2/c", "property": "electric field gradients and quadrupole couplings", "method": {"name": "r²SCAN+rVV10", "program": "dft", "known_error": "In our tests on 74 crystals, none a known magnet or with a U, 83 quadrupole couplings lay typically 10% from the measured ones, but small ones can be far off, and in four salts with nearly degenerate d orbitals Fe's Mössbauer splittings were mostly 1.6 to 3 times too large."}, "notes": ["The gradients are for atoms at rest. Vzz is the tensor's principal value of largest size. A coupling is the size of eQVzz/h, for the isotope's tabulated quadrupole moment Q (Stone, IAEA, INDC(NDS)-0833, 2021). A site's number counts its element's sites in the structure's order.", "The gradients are those of the magnetic state, whose order, uneven filling of the orbitals or slight distortion can give a site a gradient or an asymmetry that the structure's symmetry forbids. Where it makes a site's atoms differ, the largest is given. An NQR line leaves out the hyperfine field of that order, which would split it.", "The remaining notes are on the crystal's structure and ground state.", "Without a U, the gap in r²SCAN+rVV10 of a compound with moments on an open d shell can be several times too narrow.", "r²SCAN+rVV10 can choose the wrong magnetic order, or give one to a crystal that really has none."], "caution": "Some of these results are doubtful; see the notes after them.", "structure": {"cell": {"a": 13.263, "b": 8.241, "c": 18.147, "beta": 101.92}, "sites": [["Cs", "4e", 0, 0.1008, 0.25], ["Cs", "8f", 0.0594, 0.2446, 0.9973], ["Cs", "8f", 0.1625, 0.4344, 0.7176], ["Ti", "8f", 0.2288, 0.647, 0.9295], ["S", "8f", 0.0705, 0.4321, 0.3712], ["S", "8f", 0.1499, 0.0598, 0.6326], ["S", "8f", 0.2321, 0.0684, 0.4435]], "relaxed_in": "r²SCAN+rVV10", "starting_structure": "a calculated one from the Alexandria database"}, "values": {"sites": {"Cs1": {"Vzz_1e21_V_per_m2": -8.16, "asymmetry": 0.8, "isotope": "133Cs", "quadrupole_coupling_size_MHz": 0.677, "highest_NQR_line_MHz": 0.135}, "Cs2": {"Vzz_1e21_V_per_m2": -3.45, "asymmetry": 0.51, "isotope": "133Cs", "quadrupole_coupling_size_MHz": 0.287, "highest_NQR_line_MHz": 0.06}, "Cs3": {"Vzz_1e21_V_per_m2": -12.4, "asymmetry": 0.9, "isotope": "133Cs", "quadrupole_coupling_size_MHz": 1.03, "highest_NQR_line_MHz": 0.202}, "Ti": {"Vzz_1e21_V_per_m2": -2.58, "asymmetry": 0.24, "Vzz_axis": "at 55° to its shortest bond (to S)", "isotope": "49Ti", "quadrupole_coupling_size_MHz": 15.4, "highest_NQR_line_MHz": 3.28}, "S1": {"Vzz_1e21_V_per_m2": 1.47, "asymmetry": 0.59, "isotope": "33S", "quadrupole_coupling_size_MHz": 2.46, "highest_NQR_line_MHz": 1.3}, "S2": {"Vzz_1e21_V_per_m2": 1.17, "asymmetry": 0.37, "isotope": "33S", "quadrupole_coupling_size_MHz": 1.96, "highest_NQR_line_MHz": 1.0}, "S3": {"Vzz_1e21_V_per_m2": 0.71, "asymmetry": 0.87, "isotope": "33S", "quadrupole_coupling_size_MHz": 1.19, "highest_NQR_line_MHz": 0.666}}}, "ground_state": {"method": "r²SCAN+rVV10", "program": "dft", "energy_above_hull_meV_per_atom": 3, "magnetic_order": "ferromagnetic", "kind_of_order_is_decided_in_this_method": false}, "notes_on_the_results": {"notes": ["Where the asymmetry is near 1, Vzz's sign and axis say little.", "The remaining notes are on the crystal's structure and ground state.", "The magnetic order is undecided, since the lowest states are too close to rank with confidence."]}, "run_times": {"this_property": ["r²SCAN+rVV10 single point with electric field gradients (26 atoms, 42 k-points, spin-polarised): 71 s on 16 vCPUs (Intel Xeon)."]}}